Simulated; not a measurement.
{"title": "the first reaction of H₂O₂ near the Si–Si back bond of (*Si)₂(*SiH)SiH, on Si(100)-(2×1), with one H on each dimer atom", "sort": "an etchant's first reaction at a bond", "process": "chemical etching, by neutral molecules or atoms in a vacuum, with no ions, light or solvent", "equation": "the surface + H₂O₂(g) → H₂O (near the surface, with no covalent bond to it) + O (on its neighbour Si48 and a further Si56), with the surface's Si48–Si56 parted", "notation": "A star marks an atom that is bound to the rest of the solid, a dot a dangling bond, and (g) one molecule or atom in the gas.", "surface": "Si(100)-(2×1), with one H on each dimer atom.", "molecules": ["H₂O₂, hydrogen peroxide"], "method": {"slab": "The slab was cut from the bulk crystal, with 7 atomic layers and an H-capped back. The lowest 2 layers and their H are held. For this record DFT relaxed all but the 32 held atoms of the slab's 80 (Si₅₆H₂₄), in a periodic cell of 10.87 by 10.87 Å at 90° (1.18 nm²) that is 25 Å high.", "dft": "Plane-wave PAW DFT, with a cutoff of 540 eV (around which the plane waves fade out), a 2×2 mesh of k-points shifted from Γ by 0.5 and 0.5 of a step, Gaussian smearing of 0.01 eV and a dipole correction. Each gas is one molecule in a box, at the same cutoff. Structures were converged on r²SCAN+rVV10's own forces, to 0.03 eV/Å unless a doubt says otherwise, by our optimiser, in which a learned potential only chooses the next point. Each energy is then a single point with a search for lower electronic states, magnetic ones included. The values in HSE06-D3(BJ), rev-vdW-DF2 and RPBE are such single points on r²SCAN+rVV10's structures, and not those methods' own minima or saddles. RPBE has no dispersion term, so can put a state that dispersion binds, as it does a large adsorbed molecule, far too high.", "search": "Paths were searched with the potential PET-MAD (PET-MAD-S 1.6, learned from r²SCAN without spin), with D3(BJ) added. From 5 choices of reacting atoms it relaxed 164 poses with the bonds half made, tried to climb from 28 of them to saddles, and drove the bonds from 10 other starts, and found 25 paths, repeats included. The choices were of these sorts: end on; side on. 5 of the lowest paths were then tried in DFT. The record gives one that runs downhill from the gas if there is one, and otherwise the lowest, preferring those without side reactions. Each saddle has a negative curvature in DFT, and was followed down on both sides. A lower path, or another reaction altogether, may exist. Any barrier between the gas and the path's start wasn't searched for in DFT. Beside those counts, a second search from 40 new starts, with another learned potential, offered DFT no further path. Paths that begin after some other reaction were refused.", "clusters": "A value “on a cluster” is the slab's in HSE06-D3(BJ), plus the named method's less HSE06-D3(BJ)'s on H18O2Si9, which is cut from each structure around the reacting atoms, with H on its 12 cut bonds. A gas is its own cluster. Those runs are the DFT code's, all-electron and scalar-relativistic, with the functionals in x2c-TZVPPall with added diffuse functions, and with no counterpoise correction. CCSD(T) is on restricted Hartree–Fock orbitals, with a frozen core and frozen natural orbitals, in x2c-TZVPPall, and MP2 adds the step to x2c-QZVPPall with diffuse functions, without extrapolating. Whatever the cluster leaves out, such as most of a molecule's binding by dispersion, stays the hybrid's. As a test of the cut, the change from r²SCAN+rVV10 to HSE06-D3(BJ) in the barrier differs by 0.02 eV between cluster and slab, or 2% of that value.", "zero_point_terms": "They are harmonic, from the vibrations of 11 atoms at and around the reacting bonds, with all the others held.", "warnings": "The optimiser's points go through the program's interface for dynamics, which can warn of a trajectory's energy whenever the search jumps to an unrelated structure. A real change of electronic state at a given structure shows against its single point, and is then listed as a doubt."}, "known_errors": ["Where 17 saddles from the same search were set against experiments, mostly for small molecules on silicon and metals, r²SCAN+rVV10's energy from the gas was off by 0.38 eV on average (70% of their mean size), and too low in 16. Against seven measured activation energies of eliminations from silanes, halodisilanes and germanes in the gas, r²SCAN+rVV10 with zero-point terms was off by 0.18 eV on average (8%), and missed our mark on the changes between like reactions (0.28 eV off, or about 100% of their mean size). On those molecules ωB97M-V (7%) and CCSD(T) (5%) met our marks. The highest step of one atom's removal didn't predict the measured activation energies of eight whole etches of Si and SiO₂, and missed our mark. Three of those, all by halogens or their atoms, had a stage for which no path to a stable product was found, and the other five were off by 0.8 eV on average (about 80%).", "In a random 44 steps with a whole barrier, a harder search from another seed moved that by a mean 0.04 eV (3%), and lowered no highest saddle by over 0.05 eV, but in two it found only a barrier 0.3 or 0.5 eV (5 or 48%) higher. Of eight with a partial or stray path, it lowered one by 1.05 eV (75% of those barriers' mean). Of 11 with no barrier, it gave a saddle in one. ", "Energies are electronic ones, extrapolated to no smearing, with no zero-point, thermal or entropy terms and no spin–orbit coupling. They hold for this slab and coverage, and the slab's size wasn't varied for this case.", "Only this bond was searched, so the etchant may react more easily at another. "], "doubts": ["This is the flat monohydride, whereas a wafer that was last cleaned in HF is rougher and richer in H.", "Some of these results are doubtful; see the notes after them."], "reacting_bonds": {"mechanism_searched": "A search for the cleavage of just this bond found no path from the whole etchant and surface. So this one asked only for one O–O bond's parting beside it, and the equation tells what followed.", "how_the_search_began": "end on", "bonds_to_break": ["O81–O82"], "pairs_that_the_search_drew_together": ["Si48–O81"]}, "outcome": "One saddle was found on the path.", "values": [{"quantity": "barrier", "definition": "The energy of the saddle less that of the path's start.", "eV": {"r²SCAN+rVV10": 0.73, "CCSD(T) on a cluster": 1.1, "HSE06-D3(BJ)": 1.13, "rev-vdW-DF2": 0.57, "RPBE": 0.81, "ωB97M-V on a cluster": 1.35}, "agreement": "The slab's 3 methods with dispersion span 0.56 eV, or 77% of r²SCAN+rVV10's value.", "zero_point_term_to_add_eV": {"r²SCAN+rVV10": -0.05}}, {"quantity": "saddle's energy from the gas", "definition": "The energy of the saddle less that of the reactants apart. It's negative where the saddle lies below the gas's level.", "eV": {"r²SCAN+rVV10": 0.42, "CCSD(T) on a cluster": 0.85, "HSE06-D3(BJ)": 0.87, "rev-vdW-DF2": 0.3, "RPBE": 0.95, "ωB97M-V on a cluster": 1.08}, "agreement": "The slab's 3 methods with dispersion agree on the sign, and span 0.57 eV, or 136% of r²SCAN+rVV10's value. RPBE, without dispersion, has the same sign as r²SCAN+rVV10.", "zero_point_term_to_add_eV": {"r²SCAN+rVV10": -0.02}}, {"quantity": "reverse barrier", "definition": "The energy of the saddle less that of the path's end.", "eV": {"r²SCAN+rVV10": 5.39, "CCSD(T) on a cluster": 5.91, "HSE06-D3(BJ)": 5.67, "rev-vdW-DF2": 4.97, "RPBE": 4.93, "ωB97M-V on a cluster": 6.16}, "agreement": "The slab's 3 methods with dispersion span 0.70 eV, or 13% of r²SCAN+rVV10's value.", "zero_point_term_to_add_eV": {"r²SCAN+rVV10": -0.07}}, {"quantity": "largest rise", "definition": "Each method's own largest rise from one state to a later one, between the reactants and the products, among the states that it calculated. In r²SCAN+rVV10 it's from the path's start to the saddle.", "eV": {"r²SCAN+rVV10": 0.73, "CCSD(T) on a cluster": 1.1, "HSE06-D3(BJ)": 1.13, "rev-vdW-DF2": 0.57, "RPBE": 0.95, "ωB97M-V on a cluster": 1.35}, "agreement": "The slab's 3 methods with dispersion span 0.56 eV, or 77% of r²SCAN+rVV10's value.", "zero_point_term_to_add_eV": {"r²SCAN+rVV10": -0.05}}, {"quantity": "adsorption energy", "definition": "The energy of the path's start less that of the reactants apart. It's negative where the gas binds, before it reacts. Only places near the reacting sites were searched.", "eV": {"r²SCAN+rVV10": -0.3, "CCSD(T) on a cluster": -0.25, "HSE06-D3(BJ)": -0.27, "rev-vdW-DF2": -0.27, "RPBE": 0.14, "ωB97M-V on a cluster": -0.27}, "agreement": "The slab's 3 methods with dispersion agree on the sign, and span 0.03 eV, or 10% of r²SCAN+rVV10's value. RPBE, without dispersion, has the opposite sign to r²SCAN+rVV10.", "zero_point_term_to_add_eV": {"r²SCAN+rVV10": 0.03}}, {"quantity": "reaction energy", "definition": "The energy of the path's end less that of the reactants apart. It's negative where the step releases energy. The product is the minimum in which this path ends, and may not be the lowest.", "eV": {"r²SCAN+rVV10": -4.96, "CCSD(T) on a cluster": -5.06, "HSE06-D3(BJ)": -4.81, "rev-vdW-DF2": -4.67, "RPBE": -3.98, "ωB97M-V on a cluster": -5.07}, "agreement": "The slab's 3 methods with dispersion agree on the sign, and span 0.29 eV, or 6% of r²SCAN+rVV10's value. RPBE, without dispersion, has the same sign as r²SCAN+rVV10.", "zero_point_term_to_add_eV": {"r²SCAN+rVV10": 0.05}}], "rate_constants": {"about": "log₁₀ of rates in s⁻¹ over one saddle at one site, by harmonic transition-state theory. Each takes its method's energies, and r²SCAN+rVV10's quantum vibrations of the atoms that the zero-point terms cover, with those under 50 cm⁻¹ raised to that. The spread is that of the methods with dispersion. It isn't the whole error, since tunnelling, other paths, anharmonic motion and the other atoms' entropy are left out. None is given where a barrier is too low for the theory, or from a molecule that the method binds by under 3kT. They haven't been checked against measurements, and aren't rates of growth or etching.", "tables": [{"of": "From the gas over the saddle. It's for a free site and an ideal gas at 1 Torr, and holds while adsorbed molecules mostly desorb again. None is given where they would mostly fill the site.", "rates": [{"celsius": 25, "log10_per_second": {"r²SCAN+rVV10": -5.3, "CCSD(T) on a cluster": -12.5, "HSE06-D3(BJ)": -12.8, "rev-vdW-DF2": -3.3, "RPBE": -14.2, "ωB97M-V on a cluster": -16.5}, "spread_in_decades": 13.2}, {"celsius": 250, "log10_per_second": {"r²SCAN+rVV10": -2.1, "CCSD(T) on a cluster": -6.3, "HSE06-D3(BJ)": -6.4, "rev-vdW-DF2": -1.0, "RPBE": -7.2, "ωB97M-V on a cluster": -8.5}, "spread_in_decades": 7.5}, {"celsius": 600, "log10_per_second": {"r²SCAN+rVV10": -0.2, "CCSD(T) on a cluster": -2.7, "HSE06-D3(BJ)": -2.8, "rev-vdW-DF2": 0.5, "RPBE": -3.3, "ωB97M-V on a cluster": -4.1}, "spread_in_decades": 4.6}]}, {"of": "From the path's start over the saddle. The molecule can desorb instead, so this doesn't rank gases by how readily they react.", "rates": [{"celsius": 25, "log10_per_second": {"r²SCAN+rVV10": 0.3, "CCSD(T) on a cluster": -6.1, "HSE06-D3(BJ)": -6.5, "rev-vdW-DF2": 3.0, "RPBE": null, "ωB97M-V on a cluster": -10.2}, "spread_in_decades": 13.2}, {"celsius": 250, "log10_per_second": {"r²SCAN+rVV10": 5.3, "CCSD(T) on a cluster": 1.6, "HSE06-D3(BJ)": 1.4, "rev-vdW-DF2": 6.8, "RPBE": null, "ωB97M-V on a cluster": -0.7}, "spread_in_decades": 7.5}, {"celsius": 600, "log10_per_second": {"r²SCAN+rVV10": 7.9, "CCSD(T) on a cluster": null, "HSE06-D3(BJ)": 5.6, "rev-vdW-DF2": 8.9, "RPBE": null, "ωB97M-V on a cluster": 4.3}}]}, {"of": "Backwards from the path's end over the saddle.", "rates": [{"celsius": 25, "log10_per_second": {"r²SCAN+rVV10": -77.5, "CCSD(T) on a cluster": -86.4, "HSE06-D3(BJ)": -82.4, "rev-vdW-DF2": -70.5, "RPBE": -69.9, "ωB97M-V on a cluster": -90.6}, "spread_in_decades": 20.1}, {"celsius": 250, "log10_per_second": {"r²SCAN+rVV10": -38.8, "CCSD(T) on a cluster": -43.8, "HSE06-D3(BJ)": -41.5, "rev-vdW-DF2": -34.7, "RPBE": -34.4, "ωB97M-V on a cluster": -46.2}, "spread_in_decades": 11.5}, {"celsius": 600, "log10_per_second": {"r²SCAN+rVV10": -18.1, "CCSD(T) on a cluster": -21.1, "HSE06-D3(BJ)": -19.8, "rev-vdW-DF2": -15.7, "RPBE": -15.5, "ωB97M-V on a cluster": -22.6}, "spread_in_decades": 6.9}]}]}, "states": {"about": "All of these are r²SCAN+rVV10's, unless a key names another method. An atom's number is its place in the cell, and a bonded neighbour is any atom within about 1.3 times the sum of the covalent radii, which at a saddle can be a mere contact. Energies count from the surface before the step, with any arriving gas far away. An imaginary wavenumber is from DFT's curvature along a direction that the optimiser's model gave, so its size is a lower limit. Stiff vibrations are the harmonic ones above 1300 cm⁻¹, of the atoms around the reacting bonds alone. Bader's charges are left out where their basins were doubtful, and on a slab with covalent bonds between like atoms, where their signs can mislead. Löwdin's are on another scale, and are too positive by the electrons that their orbitals miss, as their mean shows. A slab's gap and edges are those of the whole thin slab at its k-points, surface states and underside included, so they aren't the material's own. Those points omit Γ, so they can overstate even the slab's gap, and serve only to compare states. Where a molecule has no bound empty level, its LUMO is a state of its box. The dipole is the whole cell's, and is positive where its positive end is on top.", "in_order": [{"state": "the surface before the step", "is": "a minimum", "stiff_vibrations_per_cm": [2157, 2159], "bonded_neighbours_Å": {"Si48": "Si36 2.35, Si49 2.36, Si56 2.36, Si33 2.38"}, "loewdin_charges_e": {"Si48": 0.02, "mean of all atoms": 0.04}, "gap_eV": {"r²SCAN+rVV10": 1.69, "HSE06-D3(BJ)": 2.12}, "band_edges_from_the_vacuum_eV": {"r²SCAN+rVV10": {"highest_filled": -5.24, "lowest_empty": -3.56}, "HSE06-D3(BJ)": {"highest_filled": -5.49, "lowest_empty": -3.37}}, "dipole_e_Å": 0.04}, {"state": "the arriving gas", "is": "a molecule of H₂O₂", "lengths_Å": {"O81–O82": 1.45}, "stiff_vibrations_per_cm": [1335, 1441, 3755, 3759], "bonded_neighbours_Å": {"O81": "H83 0.97, O82 1.45", "O82": "H84 0.97, O81 1.45"}, "loewdin_charges_e": {"O81": -0.36, "O82": -0.36, "mean of all atoms": 0.04}, "homo_lumo_gap_eV": {"r²SCAN+rVV10": 5.96, "HSE06-D3(BJ)": 7.36}}, {"state": "the path's start", "is": "a minimum", "energy_eV": -0.3, "lengths_Å": {"O81–O82": 1.45, "Si48–O81": 3.31}, "stiff_vibrations_per_cm": [1356, 1425, 2102, 2176, 3638, 3664], "bonded_neighbours_Å": {"Si48": "Si36 2.35, Si49 2.36, Si56 2.36, Si33 2.38", "O81": "H83 0.97, O82 1.45", "O82": "H84 0.97, O81 1.45"}, "loewdin_charges_e": {"Si48": 0.01, "O81": -0.35, "O82": -0.34, "mean of all atoms": 0.04}, "gap_eV": {"r²SCAN+rVV10": 1.68, "HSE06-D3(BJ)": 2.11}, "dipole_e_Å": -0.03}, {"state": "the saddle", "is": "a saddle", "energy_eV": 0.42, "lengths_Å": {"O81–O82": 1.73, "Si48–O81": 2.03}, "imaginary_wavenumber_per_cm": 408, "stiff_vibrations_per_cm": [2126, 2142, 3703, 3726], "bonded_neighbours_Å": {"Si48": "O81 2.03, Si49 2.36, Si33 2.40, Si36 2.44, Si56 2.46", "O81": "H83 0.97, Si48 2.03", "O82": "H84 0.97"}, "loewdin_charges_e": {"Si48": 0.26, "O81": -0.43, "O82": -0.48, "mean of all atoms": 0.04}, "gap_eV": {"r²SCAN+rVV10": 1.13, "HSE06-D3(BJ)": 1.66}, "dipole_e_Å": 0.09}, {"state": "the path's end", "is": "a minimum", "energy_eV": -4.96, "lengths_Å": {"O81–O82": 2.82, "Si48–O81": 1.67}, "stiff_vibrations_per_cm": [1643, 2170, 2185, 3683, 3844], "bonded_neighbours_Å": {"Si48": "O81 1.67, Si49 2.33, Si33 2.37, Si36 2.37", "O81": "Si56 1.65, Si48 1.67", "O82": "H84 0.96, H83 0.97"}, "loewdin_charges_e": {"Si48": 0.58, "O81": -0.78, "O82": -0.72, "mean of all atoms": 0.04}, "gap_eV": {"r²SCAN+rVV10": 1.85, "HSE06-D3(BJ)": 2.28}, "dipole_e_Å": -0.04, "other_bonds_since_the_reactants": "Si56–O81 and O82–H83 formed, and Si48–Si56 and O81–H83 parted"}]}, "structures": {"about": "Positions in Å of the reacting groups and the atoms that hold them, with the vacuum along +z. The minima and saddles are r²SCAN+rVV10's. The slab is periodic in its plane, so two bonded atoms may be printed a cell apart.", "the path's start": "Si33 0.00 5.44 12.50; Si36 2.72 2.72 12.23; Si48 1.44 4.00 13.73; Si49 3.24 4.92 14.95; Si56 0.52 2.19 14.92; O81 -0.04 5.43 16.32; O82 -0.56 5.88 17.60; H83 0.12 4.49 16.51; H84 -1.50 5.96 17.38", "the saddle": "Si33 0.01 5.44 12.52; Si36 2.65 2.74 12.31; Si48 1.39 4.07 13.93; Si49 3.32 4.93 14.97; Si56 0.51 2.03 14.98; O81 0.27 4.51 15.57; O82 0.11 6.06 16.33; H83 0.77 4.19 16.33; H84 -0.84 5.98 16.50", "the path's end": "Si33 0.01 5.48 12.47; Si36 2.66 2.71 12.29; Si48 1.52 4.18 13.75; Si49 3.33 5.03 14.94; Si56 0.34 1.83 15.25; O81 0.71 3.42 15.00; O82 0.13 5.67 16.60; H83 0.23 4.78 16.25; H84 -0.78 5.71 16.91"}, "notes_on_the_results": {"doubts": ["By the path's end, Si48–Si56 and O81–H83 parted too. The search didn't ask for that, and the energies include it."]}, "run_times": ["search for the step's paths with the learned potential PET-MAD and D3(BJ), 2 runs (84 atoms): 2,068 to 4,653 s each on 16 vCPUs (AMD EPYC, Intel Xeon).", "starts for a second search with the learned potential PET-MAD and D3(BJ), 2 runs (84 atoms): 314 to 321 s each on 8 vCPUs (AMD EPYC).", "searches for saddles and their ends with a learned potential, and not DFT, 2 runs (84 atoms): 40 to 216 s each on one shared H100.", "r²SCAN+rVV10 relaxation, with the learned potential PET-MAD choosing the steps, 13 runs (80 to 84 atoms): 29 to 215 s each on 16 vCPUs (AMD EPYC, Intel Xeon).", "r²SCAN+rVV10 single point, with a search for lower electronic states, 16 runs (80 to 84 atoms): 53 to 161 s each on 16 vCPUs (AMD EPYC, Intel Xeon).", "r²SCAN+rVV10 relaxation of a molecule in the DFT code, with the learned potential PET-MAD choosing the steps (4 atoms): 34 s on 8 vCPUs (Intel Xeon).", "r²SCAN+rVV10 single point of a molecule in the DFT code, with a search for lower electronic states (4 atoms): 22 s on 8 vCPUs (AMD EPYC).", "r²SCAN+rVV10 search for saddles and their ends in the DFT code, with the learned potential PET-MAD choosing the steps, 2 runs (84 atoms): 996 to 1,302 s each on 16 vCPUs (AMD EPYC, Intel Xeon).", "search for the lowest product with the learned potential PET-MAD and D3(BJ) (84 atoms): 229 s on 16 vCPUs (Intel Xeon).", "rev-vdW-DF2 single point of a molecule in the DFT code, with a search for lower electronic states (4 atoms): 14 s on 8 vCPUs (AMD EPYC).", "RPBE single point of a molecule in the DFT code, with a search for lower electronic states (4 atoms): 11 s on 8 vCPUs (AMD EPYC).", "HSE06-D3(BJ) single point of a molecule in the DFT code, with a search for lower electronic states (4 atoms): 21 s on 8 vCPUs (AMD EPYC).", "ωB97M-V single point of a molecule in the DFT code, with a search for lower electronic states (4 atoms): 61 s on 8 vCPUs (AMD EPYC).", "rev-vdW-DF2 single point, with a search for lower electronic states, 3 runs (80 to 84 atoms): 31 to 58 s each on 16 vCPUs (AMD EPYC, Intel Xeon).", "RPBE single point, with a search for lower electronic states, 3 runs (80 to 84 atoms): 22 to 36 s each on 16 vCPUs (AMD EPYC).", "HSE06-D3(BJ) single point, with a search for lower electronic states, 3 runs (80 to 84 atoms): 13 to 14 s each on one H200.", "ωB97M-V single point, with a search for lower electronic states, 3 runs (80 to 84 atoms): 32 to 39 s each on one H200.", "r²SCAN+rVV10 force constants by finite differences in the DFT code, 7 runs (80 to 84 atoms): 216 to 1,152 s each on 16 vCPUs (AMD EPYC, Intel Xeon).", "r²SCAN+rVV10 force constants by finite differences in the DFT code (4 atoms): 80 s on 8 vCPUs (AMD EPYC).", "rev-vdW-DF2 single points on 3 structures in the DFT code, with a search for lower electronic states (84 atoms): 105 s on 16 vCPUs (AMD EPYC).", "RPBE single points on 3 structures in the DFT code, with a search for lower electronic states (84 atoms): 209 s on 16 vCPUs (Intel Xeon).", "HSE06-D3(BJ) single points on 3 structures in the DFT code, with a search for lower electronic states (84 atoms): 45 s on one H200.", "single points of a molecule or a capped cluster in HSE06-D3(BJ), ωB97M-V, r²SCAN+rVV10, in a triple-zeta basis, in the DFT code, 5 runs (4 to 29 atoms): 7 to 60 s each on 8 vCPUs (AMD EPYC).", "CCSD(T) of a molecule or a capped cluster in a triple-zeta basis, with MP2 in a quadruple-zeta one, in the DFT code, 4 runs (25 to 29 atoms): 78 to 250 s each on 32 vCPUs (AMD EPYC, Intel Xeon).", "CCSD(T) of a molecule or a capped cluster in a triple-zeta basis, with MP2 in a quadruple-zeta one, in the DFT code (4 atoms): 7 s on 8 vCPUs (AMD EPYC).", "search for open lines to the bond with the learned potential PET-MAD and D3(BJ) (84 atoms): 742 s on 16 vCPUs (AMD EPYC).", "r²SCAN+rVV10 search for a direct attack in the DFT code, with the learned potential PET-MAD choosing the steps (84 atoms): 343 s on 16 vCPUs (AMD EPYC).", "search for an intact product with the learned potential PET-MAD and D3(BJ) (84 atoms): 455 s on 16 vCPUs (AMD EPYC)."]}